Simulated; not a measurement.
{"formula": "C20H18O2", "space_group": "P-1", "property": "Bader charges", "method": {"name": "r²SCAN+rVV10, with Bader's analysis of the density", "program": "our DFT code", "known_error": "In our tests on over 100 crystals, our DFT code's and VASP's mean charges of an element differed by 0.01 e in the median, and by about 0.3 e at most, in perchlorates, where our DFT code's match a calculation with all the electrons."}, "notes": ["Sites are numbered by element in the order of the structure's list, and are given only where an element's atoms differ by 0.05 e or more.", "A Bader charge is not an oxidation state: in a salt it's usually smaller, and in an alloy it also counts how the atoms share the space.", "Our own script averages the atoms' charges, and gives any maximum of the density on a bond between two like atoms of a non-metal or metalloid to those atoms.", "The remaining notes are on the crystal's structure and ground state.", "In a crystal of molecules, the gap in r²SCAN+rVV10 was typically 35 to 45% narrower than by G₀W₀ in our tests."], "values": {"mean_charges_e": {"C": 0.05, "H": 0.08, "O": -1.2}, "charges_of_unlike_sites_e": {"C1": 0.55, "C2": -0.05, "C3": 0.05, "C4": -0.03, "C5": -0.05, "C6": -0.08, "C7": 0.02, "C8": -0.04, "C9": 0.99, "C10": -0.05, "C11": -0.03, "C12": -0.09, "C13": -0.05, "C14": -0.03, "C15": -0.02, "C16": -0.04, "C17": -0.05, "C18": 0.03, "C19": -0.04, "C20": -0.04, "H1": 0.05, "H2": 0.05, "H3": 0.04, "H4": 0.04, "H5": 0.62, "H6": 0.05, "H7": 0.05, "H8": 0.01, "H9": 0.06, "H10": 0.07, "H11": 0.03, "H12": 0.05, "H13": 0.06, "H14": 0.04, "H15": 0.05, "H16": 0.06, "H17": 0.09, "H18": 0.03}, "mean_basin_volumes_Å3": {"C": 9.9, "H": 6.3, "O": 15.8}}, "structure": {"cell": {"a": 7.559, "b": 9.067, "c": 10.919, "alpha": 84.6, "beta": 84.79, "gamma": 69.09}, "sites": [["C", "2i", -0.0054, 0.2719, 0.1012], ["C", "2i", 0.0155, 0.3889, 0.7616], ["C", "2i", 0.0349, 0.3152, 0.231], ["C", "2i", 0.056, 0.734, 0.2232], ["C", "2i", 0.0996, 0.4576, 0.2111], ["C", "2i", 0.1431, 0.6003, 0.5617], ["C", "2i", 0.1512, 0.6483, 0.6879], ["C", "2i", 0.1693, 0.0591, 0.3705], ["C", "2i", 0.1764, 0.1738, 0.0314], ["C", "2i", 0.1962, 0.1726, 0.2828], ["C", "2i", 0.242, 0.7066, 0.1782], ["C", "2i", 0.2837, 0.4876, 0.5062], ["C", "2i", 0.2854, 0.4318, 0.1635], ["C", "2i", 0.3233, 0.9308, 0.4114], ["C", "2i", 0.3411, 0.23, 0.0087], ["C", "2i", 0.3555, 0.5554, 0.147], ["C", "2i", 0.381, 0.1516, 0.2333], ["C", "2i", 0.4045, 0.2676, 0.1306], ["C", "2i", 0.4654, 0.9753, 0.7242], ["C", "2i", 0.4936, 0.085, 0.6342], ["H", "2i", 0.0154, 0.6641, 0.5132], ["H", "2i", 0.0334, 0.1481, 0.7526], ["H", "2i", 0.0277, 0.0703, 0.4079], ["H", "2i", 0.0684, 0.616, 0.9545], ["H", "2i", 0.0882, 0.8968, 0.9371], ["H", "2i", 0.1603, 0.3644, 0.7251], ["H", "2i", 0.1906, 0.7538, 0.6812], ["H", "2i", 0.2661, 0.557, 0.7357], ["H", "2i", 0.276, 0.4592, 0.413], ["H", "2i", 0.2968, 0.8027, 0.1677], ["H", "2i", 0.3014, 0.3361, 0.9454], ["H", "2i", 0.3003, 0.8432, 0.4794], ["H", "2i", 0.3244, 0.9863, 0.7631], ["H", "2i", 0.4126, 0.4214, 0.5524], ["H", "2i", 0.3733, 0.1815, 0.5986], ["H", "2i", 0.4572, 0.1368, 0.9643], ["H", "2i", 0.4467, 0.7438, 0.8849], ["H", "2i", 0.5008, 0.5307, 0.1102], ["O", "2i", 0.1305, 0.8111, 0.8817], ["O", "2i", 0.1871, 0.0461, 0.9981]], "relaxed_in": "r²SCAN+rVV10", "starting_structure": "a measured one from the Crystallography Open Database"}, "ground_state": {"method": "r²SCAN+rVV10", "program": "our DFT code", "energy_above_hull_meV_per_atom": 181, "magnetic_order": "none"}, "run_times": {"this_property": ["Our DFT code, r²SCAN+rVV10 single point with Bader charges (80 atoms, 60 k-points): 33 s on 16 vCPUs (AMD EPYC)."]}}